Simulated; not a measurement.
{"formula": "CsMn2PuCl8", "space_group": "R-3", "property": "magnetic ground state among collinear orders", "method": {"name": "r²SCAN+U+rVV10 (U = 1.7 eV on Mn)", "program": "dft", "known_error": "On oxides and halides with a U in our tests, it told rightly whether a magnet has a net moment or is an antiferromagnet in 158 of 184, missed measured ordered moments by 0.3 μB on average, and gave an order to 10 of 11 that really have none."}, "notes": ["The moments are spins alone, and a site's is that within a sphere whose radius is about 0.4 of its atom's shortest bond.", "A label such as Cl1 counts that element's sites, in the structure's order.", "The values with spin–orbit coupling rest on a further run, with no atom moved and the spins started along c. All the others leave it out. A small change in an actinide's spin doesn't show that the coupling matters little.", "A partly filled 5f shell has several states in r²SCAN, and a calculation can end in one that is up to 0.1 eV per atom above the lowest, with another gap and another ranking of the magnetic orders.", "The moments on plutonium are the spins alone, without the orbital moment, which opposes the spin and is usually as large or larger. The real moments on plutonium, and their order, may be quite different, or they may vanish. With five 5f electrons plutonium's real moment is about 1 μB at most, and with six it is zero, so a larger spin here doesn't mean a larger real moment.", "r²SCAN puts the filled 5f levels of plutonium too high and the empty ones too low, so the real gap may be much wider than r²SCAN's, as it was by 1.5 to 2 eV in our tests of three dioxides.", "With spin–orbit coupling a gap in r²SCAN+U+rVV10 is usually too narrow, so it needn't be nearer the real one than the gap without."], "caution": "Some of these results are doubtful; see the notes after them.", "structure": {"cell": {"a": 6.526, "c": 27.981}, "sites": [["Cs", "3a", 0, 0, 0], ["Mn", "6c", 0, 0, 0.2537], ["Pu", "3b", 0, 0, 0.5], ["Cl", "6c", 0, 0, 0.3353], ["Cl", "18f", -0.0175, 0.3334, 0.2226]], "relaxed_in": "r²SCAN+U+rVV10 (U = 1.7 eV on Mn)", "starting_structure": "a calculated one from the Alexandria database"}, "values": {"magnetic_order": "antiferromagnetic", "kind_of_order_is_decided_in_this_method": true, "net_moment_μB_per_formula_unit": 0.0, "site_moments_μB": {"Mn": [4.26, -4.26], "Pu": [4.73, -4.73], "Cl1": [0.04, -0.04], "Cl2": [0.04, -0.04, 0.0]}, "with_spin_orbit": {"sizes_of_spin_moments_μB": {"Mn": 4.26, "Pu": 4.56}}, "without_it_on_the_same_k_points": {"sizes_of_spin_moments_μB": {"Mn": 4.26, "Pu": 4.73}}, "list_of_orders": [{"order": "the ground state's order (spins opposed in 1/3 of the Mn–Pu pairs at 4.50 Å and 2/3 of the Mn–Mn pairs at 5.85 Å)", "energy_meV_per_magnetic_atom": -6.0}, {"order": "spins opposed in 1/3 of the Mn–Pu pairs at 4.50 Å and 1/3 of the Mn–Mn pairs at 5.85 Å", "energy_meV_per_magnetic_atom": -6.0}, {"order": "spins opposed in 2/3 of the Mn–Pu pairs at 4.50 Å and 1/3 of the Mn–Mn pairs at 5.85 Å", "energy_meV_per_magnetic_atom": -2.7}, {"order": "parallel spins", "energy_meV_per_magnetic_atom": 0}, {"order": "Mn opposed to Pu (spins opposed in all of the Mn–Pu pairs at 4.50 Å and none of the Mn–Mn pairs at 5.85 Å)", "energy_meV_per_magnetic_atom": 4.8}]}, "ground_state": {"method": "r²SCAN+U+rVV10", "program": "dft", "energy_above_hull_meV_per_atom": 94}, "notes_on_the_results": {"notes": ["By their coarse meshes of k-points, the list's energies can be several meV off.", "The crystal's relaxation moved far from the starting structure.", "Spins are opposed in 1/3 of the Mn–Pu pairs at 4.49 Å and in 2/3 of the Mn–Mn pairs at 5.84 Å.", "This is the lowest state found from 15 collinear starts. The list's distances and energies, per Mn or Pu atom, are from rougher runs with fewer k-points, on the structure relaxed from parallel spins. With the two compared states relaxed and with the full k-points, this state lies 10.6 meV per Mn or Pu atom below parallel spins. The list leaves out further states, from −2.6 up.", "In its magnetic order, a distortion strains the crystal by up to 0.3% and shifts atoms by up to 0.01 Å, which is averaged out in the structure that is given. Before that averaging, Pu has 6 Cl (4 at 2.72 and 2 at 2.75 Å)."]}}